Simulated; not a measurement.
{"material": "amorphous SiO₂/largely crystalline HfO₂ with an oxide layer of 75% Ac and 25% Lu", "family": "dipole layers between amorphous silica and largely crystalline hafnia", "design": {"dopant": "Ac", "codopant": "Lu", "share": 25}, "added_cations_1e14_per_cm2": {"Ac": 5.44, "Lu": 1.81}, "method": "Learned potentials made this structure. NEP89 quenched the two films, and PET-MAD relaxed them, and then, with every mass set to 25 u, melted the middle of the stack at 5000 K, held it at 3200 K for 4.5 ps, cooled it to 1400 K in 9 ps and then to 100 K, and relaxed it. r²SCAN at 500 eV (PAW, Γ point, dipole correction) then relaxed it for up to 12 steps, towards 0.12 eV/Å. Atoms tagged 0 stayed where the potentials put them, and those tagged 2 moved as one body. The undoped stacks' and crystalline oxides' values were calculated beforehand in the DFT code, with the same PAW files. A threshold shift is the vacuum step of a blank, which is the same stack with a layer of HfO₂, less this stack's.", "check_against_measurements": "This method missed its check: for six elements, differences between mean shifts were 0.32 V off, where 0.25 was allowed and predicting no change gives 0.44. That supports a large change's direction, and not its size. The other quantities are unchecked. No measured shift was compared for Ac. No measured shift was compared for Lu.", "limits": "There is no silicon channel, gate metal or fixed charge, and the layer was put at the interface by hand. The potentials have no explicit long-range electrostatics. PET-MAD's energies favour large dipoles more than r²SCAN's do, so it probably exaggerates differences between layers. The slab's free faces can set its gap. The melt's height is fixed by an assumed volume for each oxide, which the added thickness mostly repeats.", "note": "This is one small glass. Its step scatters from glass to glass by 0.6 to 1.2 V, depending on the layer, so only the mean of many is a prediction. A state's shares are as the DFT code divides it among the atoms, and another division would give other shares.", "zero_of_the_shifts": "The blank only adds HfO₂ to HfO₂, which should shift nothing, yet its vacuum step lies 0.26 ± 0.05 V from that of the stack with no layer, for an unknown cause. So the zero of these shifts is unsure by about that much, and those from the blank were mostly more negative than the measured ones.", "threshold_shift_of_all_cells_V": {"mean": -0.499, "standard_error": 0.071, "cells": 128, "mean_from_the_stack_with_no_layer": -0.234}, "r2SCAN": {"vacuum_step_hafnia_less_silica_eV": -0.915, "slab_gap_eV": 3.772, "highest_filled_state_shares": {"O": 0.91, "Si": 0.0, "Hf": 0.02, "Ac": 0.02, "Lu": 0.05}, "lowest_empty_state_shares": {"O": 0.5, "Si": 0.0, "Hf": 0.48, "Ac": 0.02, "Lu": 0.0}, "threshold_shift_V": -1.084, "largest_force_left_eV_per_angstrom": 0.115, "dopants": {"Ac": {"effective_coordination_number": 5.57, "oxygen_bond_angstrom": 2.548, "share_of_its_oxygens_on_Si": 0.5, "share_of_its_oxygens_on_Hf": 0.46}, "Lu": {"effective_coordination_number": 4.74, "oxygen_bond_angstrom": 2.169, "share_of_its_oxygens_on_Si": 0.5, "share_of_its_oxygens_on_Hf": 0.4}}, "Si_O_Si_bridges": 42, "oxygens_on_one_Si": 12, "O_O_bonds": 0}, "HSE06_on_that_structure": {"vacuum_step_hafnia_less_silica_eV": -1.069, "slab_gap_eV": 4.714}, "structure_from_the_learned_potentials": {"cell_angstrom": [10.5, 10.5, 29.0], "elements": "O O O O Si O O Si O O O Si O O Si O O Si O O O O O O O O O O Si O Si O Si O O Si O Si O O O O Si O Si O O Si O O Si Si Si O O Si O O O O O Si Si O Si Si O Si Si Si O O O O O O O O O O O Hf Hf O Hf Hf O O O O O O O O O O O O O Hf O Hf O Hf O O O Hf O O O O Hf O O O O O Hf O Hf O Hf Hf Hf Hf Hf Hf Hf Hf O O O Hf Hf O O Hf O O O Hf O Hf Ac O O O Ac O O Lu Ac O Ac Ac Lu O O O O O O Ac", "tags": "10111101010011110011001101001001100010001001010101010111000000010100100111211111222121211122212122222212121112221111221211211111212212222222111211111111111111111111", "positions_angstrom": [[0.754, 1.54, 9.83], [8.316, 8.392, 5.182], [3.947, 3.891, 11.603], [2.82, 1.177, 13.697], [0.601, 3.112, 10.337], [6.972, 7.276, 14.119], [6.318, 6.711, 5.004], [3.651, 3.641, 10.017], [1.421, 1.264, 5.258], [6.261, 0.732, 10.309], [6.534, 1.057, 5.683], [5.37, 5.598, 5.696], [3.954, 9.966, 9.899], [4.25, 4.937, 9.225], [8.517, 7.361, 10.715], [0.458, 2.864, 11.888], [9.181, 1.003, 5.324], [1.27, 0.757, 8.555], [5.393, 0.45, 12.737], [7.258, 2.309, 12.41], [0.269, 9.429, 5.459], [5.67, 9.144, 5.491], [8.052, 10.376, 12.25], [3.27, 7.497, 8.889], [2.613, 5.385, 7.299], [7.35, 4.767, 13.333], [7.86, 4.992, 7.86], [8.038, 2.604, 7.041], [3.868, 4.96, 12.86], [3.978, 0.631, 5.459], [2.709, 4.539, 5.915], [9.124, 6.208, 9.755], [2.782, 8.83, 9.775], [3.137, 3.019, 6.212], [5.168, 0.045, 7.756], [8.206, 8.943, 8.083], [1.461, 9.717, 9.18], [0.126, 0.5, 5.841], [1.202, 4.577, 5.322], [2.591, 0.856, 7.628], [2.02, 3.725, 9.826], [9.595, 8.329, 7.504], [6.825, 8.054, 5.765], [2.465, 5.763, 12.932], [2.78, 1.459, 6.127], [4.242, 2.174, 9.496], [8.992, 4.563, 5.52], [6.692, 6.213, 12.945], [10.44, 6.802, 5.53], [1.61, 2.304, 16.15], [10.389, 5.257, 6.003], [4.256, 0.414, 13.906], [3.793, 6.082, 8.139], [9.551, 7.896, 11.826], [9.766, 3.712, 9.634], [6.764, 0.799, 11.916], [3.939, 5.173, 5.027], [8.042, 10.459, 7.517], [7.034, 8.044, 7.394], [0.086, 0.824, 7.454], [4.993, 6.322, 7.096], [9.786, 8.22, 5.889], [7.77, 4.099, 6.51], [8.227, 8.686, 9.7], [9.235, 4.966, 8.73], [4.929, 0.641, 9.329], [6.305, 4.276, 5.852], [5.329, 0.082, 6.133], [7.776, 3.212, 13.661], [7.97, 1.132, 6.406], [10.423, 5.112, 7.638], [3.812, 9.333, 14.207], [3.527, 4.266, 17.519], [6.986, 0.643, 19.634], [5.679, 7.06, 23.942], [9.474, 3.605, 20.398], [4.42, 3.605, 20.37], [5.528, 8.565, 18.618], [8.618, 5.328, 18.729], [0.202, 8.822, 17.288], [8.441, 1.809, 22.18], [1.721, 8.806, 23.568], [4.308, 0.057, 22.469], [5.466, 2.061, 17.649], [9.555, 3.559, 22.469], [3.793, 5.418, 19.326], [5.72, 5.303, 21.986], [6.111, 5.416, 16.215], [1.893, 4.491, 19.653], [3.931, 7.134, 20.419], [8.121, 7.055, 23.994], [2.869, 0.056, 23.993], [3.192, 5.307, 22.181], [2.9, 1.842, 19.058], [0.428, 7.058, 23.94], [0.956, 7.071, 18.964], [5.679, 3.556, 23.944], [0.471, 8.805, 21.983], [2.869, 3.556, 23.996], [1.721, 5.306, 23.568], [8.12, 0.056, 23.992], [6.973, 8.805, 23.57], [9.561, 6.999, 20.468], [1.722, 1.804, 23.568], [5.796, 5.634, 19.081], [0.47, 5.307, 21.982], [0.3, 2.031, 18.775], [10.238, 8.696, 19.421], [3.347, 6.946, 17.946], [3.192, 1.808, 22.18], [8.443, 8.806, 22.179], [8.441, 5.307, 22.178], [1.826, 3.263, 17.895], [8.282, 2.02, 17.458], [1.685, 9.737, 19.603], [3.513, 9.517, 17.326], [8.12, 3.558, 23.996], [5.719, 1.798, 21.986], [0.98, 6.923, 16.895], [0.469, 1.798, 21.984], [1.376, 1.118, 20.136], [4.482, 10.442, 20.289], [6.972, 1.805, 23.57], [3.488, 8.73, 19.154], [5.138, 1.877, 19.637], [0.052, 5.347, 19.694], [7.236, 4.97, 20.12], [8.675, 1.892, 19.398], [4.306, 3.558, 22.472], [6.716, 1.145, 16.361], [2.869, 7.056, 23.994], [5.72, 8.804, 21.986], [9.79, 0.209, 20.285], [9.558, 0.057, 22.467], [6.972, 5.306, 23.57], [3.192, 8.806, 22.179], [0.429, 3.558, 23.938], [4.307, 7.058, 22.469], [5.679, 0.058, 23.942], [0.428, 0.057, 23.94], [0.617, 9.351, 13.78], [6.662, 9.249, 19.999], [7.192, 9.777, 16.006], [9.558, 7.057, 22.467], [5.088, 7.733, 16.292], [9.798, 6.636, 15.767], [3.896, 4.056, 14.215], [5.073, 6.046, 12.807], [1.91, 10.328, 15.963], [9.294, 3.256, 14.214], [6.929, 2.78, 15.063], [4.936, 3.733, 16.038], [1.412, 3.272, 13.966], [7.218, 6.76, 11.493], [8.464, 4.678, 16.429], [8.845, 8.566, 14.704], [2.318, 7.931, 13.345], [6.981, 3.083, 19.796], [2.204, 7.516, 15.475], [4.914, 1.019, 15.282], [8.29, 8.747, 19.08], [0.501, 4.862, 17.48], [2.225, 8.512, 11.258], [10.416, 10.058, 11.589]]}, "structure_after_r2SCAN": {"cell_angstrom": [10.5, 10.5, 29.0], "elements": "O O O O Si O O Si O O O Si O O Si O O Si O O O O O O O O O O Si O Si O Si O O Si O Si O O O O Si O Si O O Si O O Si Si Si O O Si O O O O O Si Si O Si Si O Si Si Si O O O O O O O O O O O Hf Hf O Hf Hf O O O O O O O O O O O O O Hf O Hf O Hf O O O Hf O O O O Hf O O O O O Hf O Hf O Hf Hf Hf Hf Hf Hf Hf Hf O O O Hf Hf O O Hf O O O Hf O Hf Ac O O O Ac O O Lu Ac O Ac Ac Lu O O O O O O Ac", "tags": "10111101010011110011001101001001100010001001010101010111000000010100100111211111222121211122212122222212121112221111221211211111212212222222111211111111111111111111", "positions_angstrom": [[0.758, 1.519, 9.824], [8.316, 8.392, 5.182], [3.98, 3.826, 11.496], [2.606, 1.132, 13.348], [0.584, 3.1, 10.279], [6.891, 7.138, 13.977], [6.318, 6.711, 5.004], [3.644, 3.599, 9.937], [1.421, 1.264, 5.258], [6.259, 0.618, 10.177], [6.534, 1.057, 5.683], [5.37, 5.598, 5.696], [3.879, 9.959, 9.853], [4.255, 4.908, 9.175], [8.444, 7.341, 10.696], [0.33, 2.856, 11.804], [9.181, 1.003, 5.324], [1.27, 0.757, 8.555], [5.258, 0.446, 12.533], [7.181, 2.252, 12.103], [0.269, 9.429, 5.459], [5.67, 9.144, 5.491], [7.94, 10.301, 12.235], [3.265, 7.498, 8.835], [2.613, 5.385, 7.299], [7.09, 4.676, 13.025], [7.86, 4.992, 7.86], [8.038, 2.604, 7.041], [3.723, 4.948, 12.664], [3.978, 0.631, 5.459], [2.709, 4.539, 5.915], [9.118, 6.196, 9.761], [2.723, 8.818, 9.697], [3.137, 3.019, 6.212], [5.168, 0.045, 7.756], [8.206, 8.943, 8.083], [1.418, 9.694, 9.083], [0.126, 0.5, 5.841], [1.202, 4.577, 5.322], [2.591, 0.856, 7.628], [2.008, 3.693, 9.753], [9.595, 8.329, 7.504], [6.825, 8.054, 5.765], [2.285, 5.673, 12.574], [2.78, 1.459, 6.127], [4.233, 2.145, 9.42], [8.992, 4.563, 5.52], [6.516, 6.173, 12.754], [10.44, 6.802, 5.53], [1.418, 2.217, 15.869], [10.389, 5.257, 6.003], [4.035, 0.4, 13.62], [3.793, 6.082, 8.139], [9.422, 7.838, 11.858], [9.748, 3.669, 9.556], [6.68, 0.714, 11.788], [3.939, 5.173, 5.027], [8.042, 10.459, 7.517], [7.034, 8.044, 7.394], [0.086, 0.824, 7.454], [4.993, 6.322, 7.096], [9.786, 8.22, 5.889], [7.77, 4.099, 6.51], [8.241, 8.69, 9.688], [9.235, 4.966, 8.73], [4.888, 0.608, 9.294], [6.305, 4.276, 5.852], [5.329, 0.082, 6.133], [7.578, 3.153, 13.383], [7.97, 1.132, 6.406], [10.423, 5.112, 7.638], [3.649, 9.3, 13.927], [3.323, 4.101, 17.243], [6.757, 0.457, 19.279], [5.432, 6.88, 23.592], [9.24, 3.427, 20.062], [4.187, 3.419, 20.045], [5.308, 8.358, 18.318], [8.401, 5.14, 18.397], [0.033, 8.655, 16.932], [8.195, 1.628, 21.83], [1.475, 8.625, 23.219], [4.061, -0.123, 22.119], [5.253, 1.914, 17.364], [9.309, 3.379, 22.119], [3.573, 5.241, 19.023], [5.473, 5.123, 21.636], [5.895, 5.241, 15.917], [1.666, 4.34, 19.362], [3.726, 6.956, 20.1], [7.874, 6.875, 23.645], [2.623, -0.124, 23.643], [2.946, 5.127, 21.831], [2.672, 1.661, 18.747], [0.182, 6.878, 23.591], [0.702, 6.906, 18.666], [5.432, 3.376, 23.594], [0.225, 8.625, 21.634], [2.623, 3.376, 23.647], [1.474, 5.126, 23.219], [7.874, -0.124, 23.643], [6.727, 8.625, 23.22], [9.281, 6.834, 20.123], [1.475, 1.624, 23.219], [5.576, 5.454, 18.764], [0.223, 5.127, 21.632], [0.078, 1.867, 18.464], [10.018, 8.534, 19.039], [3.042, 6.766, 17.681], [2.946, 1.628, 21.83], [8.197, 8.626, 21.83], [8.194, 5.127, 21.829], [1.616, 3.118, 17.623], [8.076, 1.827, 17.115], [1.449, 9.567, 19.249], [3.318, 9.336, 17.03], [7.874, 3.378, 23.646], [5.473, 1.618, 21.637], [0.904, 6.776, 16.598], [0.222, 1.617, 21.635], [1.148, 0.936, 19.803], [4.251, 10.261, 19.966], [6.726, 1.624, 23.221], [3.273, 8.558, 18.826], [4.915, 1.691, 19.312], [-0.19, 5.187, 19.347], [7.016, 4.789, 19.775], [8.442, 1.715, 19.043], [4.06, 3.378, 22.123], [6.482, 1.016, 16.044], [2.623, 6.876, 23.644], [5.474, 8.624, 21.636], [9.549, 0.03, 19.946], [9.311, -0.123, 22.118], [6.726, 5.126, 23.221], [2.946, 8.626, 21.829], [0.183, 3.378, 23.588], [4.061, 6.878, 22.12], [5.433, -0.123, 23.592], [0.182, -0.123, 23.591], [0.549, 9.256, 13.641], [6.463, 9.06, 19.642], [6.88, 9.655, 15.716], [9.311, 6.877, 22.117], [4.857, 7.594, 15.919], [9.792, 6.468, 15.378], [3.673, 4.092, 14.035], [4.875, 6.106, 12.664], [1.766, 10.315, 15.662], [9.081, 3.271, 13.962], [6.731, 2.647, 14.736], [4.733, 3.552, 15.762], [1.181, 3.452, 13.84], [7.058, 6.757, 11.318], [8.254, 4.648, 16.056], [8.751, 8.507, 14.536], [2.185, 7.823, 13.162], [6.758, 2.902, 19.474], [2.23, 7.222, 15.197], [4.619, 1.038, 15.019], [8.077, 8.598, 18.681], [0.33, 4.723, 17.167], [2.098, 8.462, 11.122], [10.353, 10.053, 11.511]]}, "run_times": ["melt and quench of 2 cells with the learned potential PET-MAD, 64 runs (164 atoms): 3,224 to 7,169 s each on 4 vCPUs (AMD EPYC, Intel Xeon).", "r²SCAN relaxation, 128 runs (164 atoms): 343 to 2,541 s each on 16 vCPUs (AMD EPYC, Intel Xeon).", "HSE06 single point, 4 runs (164 atoms): 760 to 2,092 s each on 16 vCPUs (AMD EPYC, Intel Xeon)."]}